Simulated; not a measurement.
{"formula": "AuGaS2", "space_group": "Cc", "property": "point defect", "of": {"defect": "Fe on Ga's site"}, "method": {"name": "DD-RSH-CAM supercell at one k-point, with the atoms held where r²SCAN left them after a search in PBEsol, and corrected for its size", "program": "VASP 6.6.1, with our DFT code for the band gap and the permittivities, and pydefect 0.10.1 for the correction", "known_error": "Only four levels of V to Ni in semiconductors were checked, which were 0.5 eV from measured ones on average and up to 1.2."}, "notes": ["Charges from +1 to −3 were calculated, in a supercell of 48 atoms whose images lie 10.6 Å apart. There, at one mean-value k-point, away from Γ, VASP relaxed 27 defect structures with PBEsol, and then, with r²SCAN, the best at each charge that the defect held. A relaxation stops, often at its first step in the second functional, once it is predicted to gain under 4 meV more in the first or 8 meV in the second, and that gain is counted. One that runs out of steps may have up to 50 meV left. The size correction (after Kumagai and Oba) uses a static permittivity of 8.5 to 10.8 by axis.", "Where Fe has a partly filled d or f shell, its levels are less sure, since its structures and spins come from semilocal functionals, and a hybrid too can misplace such a shell.", "Only the nearest neighbours are listed, so longer bonds may be left out.", "The remaining notes are on the crystal's structure and ground state.", "The gap in r²SCAN is typically 20 to 30% too narrow, by our tests.", "With spin–orbit coupling a gap in r²SCAN is usually too narrow, so it needn't be nearer the real one than the gap without."], "caution": "Some of these results are doubtful; see the notes after them.", "structure": {"cell": {"a": 8.648, "b": 8.611, "c": 6.265, "beta": 131.18}, "sites": [["Au", "4a", 0, 0.0125, 0], ["Ga", "4a", 0.0865, 0.3797, 0.4597], ["S", "4a", 0.1691, 0.38, 0.1793], ["S", "4a", 0.2568, 0.1706, 0.7707]], "relaxed_in": "r²SCAN", "starting_structure": "a calculated one from the Alexandria database"}, "values": {"host_band_gap_eV": 2.6, "stable_charges": [0, -1], "transition_levels": [{"charges": "0/-1", "above_valence_band_eV": 0.68, "below_conduction_band_eV": 1.92}]}, "ground_state": {"method": "r²SCAN", "program": "our DFT code", "energy_above_hull_meV_per_atom": 34, "magnetic_order": "none"}, "notes_on_the_results": {"notes": ["VASP then ran DD-RSH-CAM on three of the defect's structures and on the perfect cell, with the atoms held. Those are the states that were stable in r²SCAN or might become so, with any other spin that lay lowest in PBEsol but that neither of the two could hold, and the hybrid hasn't tested any other charge. The valence-band top is the perfect cell's highest level, moved by r²SCAN's step from its k-point to the true top, and the gap of 2.6 eV is DD-RSH-CAM's by our DFT code. These values leave out spin–orbit coupling, which narrows the ground state's gap by 0.15 eV. DD-RSH-CAM's share of exact exchange falls from 100% at short range to 15% at long range, which is the inverse of the crystal's electronic permittivity, and is half way between at 0.4 Å. Where a band edge is made of d levels whose shell isn't full, DD-RSH-CAM's gap can be far too wide: by 1 to 3 eV in the monoxides from MnO to NiO (Liu et al., 2020, J. Phys.: Condens. Matter 32, 015502). In our tests it is 0.7 eV too wide in TiO₂, whose shell is empty, and in LiCoO₂, whose cobalt has no moment, it is 6.5 eV where HSE06 gives 4.2.", "As the Fermi level rises through the gap, the defect's charge goes from 0 to −1. (0/−1) lies 0.68 eV above the valence-band top and 1.92 eV below the conduction-band bottom. No positive state was found to be stable in the gap.", "Counting from the valence-band top, the study from r²SCAN's energies, in HSE06's gap of 2.1 eV, has (0/−1) at 0.77 eV. That puts (0/−1) 1.38 eV below HSE06's conduction-band bottom.", "At a charge of −1, with four unpaired electrons and 97% of the atoms' spin on one Fe, it has 4 S at 2.31 to 2.34 Å, where Ga had 4 S at 2.29 to 2.33 Å. At a charge of 0, with five unpaired electrons and 90% of the atoms' spin on one Fe, it has 4 S at 2.29 to 2.33 Å, where Ga had 4 S at 2.29 to 2.33 Å.", "In DD-RSH-CAM some of the charge is in a band at a charge of −2, so that state is left out.", "At a charge of −1, DD-RSH-CAM leaves a force of 1.0 eV/Å, net of any in the perfect cell, on an atom, so that state might gain up to some tenths of an eV by relaxing.", "The remaining notes are on the crystal's structure and ground state.", "Learned potentials relaxed some other structures of this formula and put them higher, and DFT didn't calculate them, so one may still be lower."]}, "run_times": {"this_property": ["Our DFT code, r²SCAN DFPT permittivity and Born charges with their ground state (8 atoms, 100 k-points, further k-points of its own for the field's response): 38 s on 16 vCPUs (AMD EPYC).", "Our DFT code, RPA@r²SCAN dielectric matrix at one q-point with its ground state (8 atoms, 4 k-points, 732 empty bands, 150 eV screening cutoff): 35 s on 16 vCPUs (Intel Xeon).", "Our DFT code, DD-RSH-CAM single point (8 atoms, 60 k-points): 79 s on 16 vCPUs (Intel Xeon).", "Our DFT code, DD-RSH-CAM's screened stand-in single point with band energies (8 atoms, 60 k-points, bands at 4 k-points): 67 s on 16 vCPUs (AMD EPYC).", "Our DFT code, r²SCAN single point (8 atoms, 60 k-points): 22 s on 4 vCPUs (Intel Xeon).", "Our DFT code, HSE06 single point with band energies (8 atoms, 60 k-points, bands at 4 k-points): 75 s on 16 vCPUs (Intel Xeon).", "Our DFT code, r²SCAN single point with band energies (8 atoms, 5×5×5 k-mesh, bands at 4 k-points): 6 s on 4 vCPUs (AMD EPYC).", "Our DFT code, r²SCAN DFPT Γ-point phonons, permittivity and Born charges with their ground state (8 atoms, 100 k-points, further k-points of its own for the field's response): 90 s on 16 vCPUs (Intel Xeon).", "pydefect, finite-size charge corrections, 28 runs: 1 to 3 s each on 4 vCPUs, summing to 59 s.", "Its runs, timed or not, include those on the perfect crystal, and the semilocal search for the defect's structures."]}}